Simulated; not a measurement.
{"material": "amorphous Si₅₀Ge₃₃Mg₁₇ oxide", "family": "silicate glasses and oxynitrides", "design": {"base": "Si", "second": "Mg", "second_percent": 17, "third": "Ge", "third_percent": 33, "fourth": null, "fourth_percent": 0, "nitrogen": 0}, "nominal_atomic_percent": {"Ge": 11.66, "Mg": 6.01, "O": 64.66, "Si": 17.67}, "method": "One cell of this glass, which learned potentials quenched from the melt and DFT then relaxed. One cell's values scatter about the glass's. Springs kept the hot anions from pairing. So fast a quench leaves more disorder than a real glass has, and the composition may really crystallise or unmix. VASP then calculated the cells in r²SCAN+rVV10 at one k-point, without spin. A cell counts as relaxed if no force is over 0.15 eV/Å. A learned potential proposes how the ions follow a strain or a field, and directions in which it slides are pinned. That can leave one cell's modulus a fifth too high. The moduli are Voigt's averages, an upper bound. Neighbours are counted within 1.32 times the cation's usual distance to its three nearest anions, and their means are over the cations. The mean bond length averages each kind of bond's median. The formation energy is from the elements' crystals and molecules, whose runs had their own cutoff and k-meshes, with no correction. The electrons' responses are plain r²SCAN's. The spectrum is of independent electrons on a finer mesh, with the empty bands raised by HSE06's shift. Tauc's line is fitted where α is 30,000 to 200,000 per cm, and no gap is given where it ends well below the cells' lowest transitions. The index is at 633 nm, from ε∞ in a finite field, with that spectrum's dispersion.", "check_against_measurements": {"summary": "Against measurements on dense films and bulk glasses of oxides and oxynitrides, this method's mean error, and its root-mean-square error in a change, were: density 1% low and 5% (45 cases); Young's modulus 18% low and 21% (29 cases); index 1% high and 3% (34 cases); dielectric constant κ 3% low and 37% (76 cases); Tauc gap 13% low and 23% (31 cases, and 1 with no value). Over amorphous materials of all sorts, they were 1% high and 2% for 50 bond lengths, and 1% high and 13% for 53 coordination numbers. No formation energy or thermal conductivity was compared.", "properties": {"density": {"bar": "met", "least_change_taken_as_resolved": "12%"}, "Young's modulus": {"bar": "missed, with an error in a change of 21% (23% among films), against a bar of 11% and 64% for predicting no change", "least_change_taken_as_resolved": "26%"}, "refractive index": {"bar": "missed, with an error in a change of 4.1% among films, against a bar of 3.5% and 19% for predicting no change", "least_change_taken_as_resolved": "7%"}, "dielectric constant κ": {"bar": "missed, with an error in a change of 37% (45% among films), against a bar of 15% and 90% for predicting no change", "least_change_taken_as_resolved": "45%"}, "Tauc gap": {"bar": "missed, with an error in a change of 23%, against a bar of 9% and 39% for predicting no change", "least_change_taken_as_resolved": "26%"}, "mean bond length": {"bar": "missed, with an error in a change of 2.7% among films, against a bar of 2% and 22% for predicting no change", "least_change_taken_as_resolved": "4%"}, "mean coordination number": {"bar": "missed, with an error in a change of 13% (15% among films), against a bar of 10% and 69% for predicting no change", "least_change_taken_as_resolved": "17%"}}}, "atoms_in_the_cell": {"Ge": 12, "Mg": 6, "O": 66, "Si": 18}, "density_g_per_cm3": 2.772, "youngs_modulus_gpa": 53.571, "mean_coordination": 4.139, "mean_bond_length_angstrom": 1.737, "formation_energy_ev_per_atom": -2.486, "static_dielectric_constant": 4.882, "refractive_index": 1.534, "tauc_gap_ev": 5.001, "bulk_modulus_gpa": 36.273, "shear_modulus_gpa": 21.363, "electronic_dielectric_constant": 2.319, "hse06_gap_between_levels_at_gamma_ev": 4.584, "failures": [], "structure_from_the_learned_potential": {"cubic_cell_side_angstrom": 11.599, "positions_angstrom": {"Ge": [[5.47, 3.053, 3.777], [11.09, 10.352, 3.3], [0.193, 11.17, 8.158], [2.966, 3.441, 2.933], [1.994, 4.016, 11.551], [11.307, 6.495, 6.919], [11.176, 8.088, 0.78], [3.88, 6.692, 7.977], [11.407, 4.762, 9.64], [4.364, 8.56, 5.253], [10.162, 9.56, 9.866], [10.165, 2.392, 1.419]], "Mg": [[4.384, 4.959, 5.916], [6.088, 10.229, 7.338], [3.211, 9.929, 8.032], [9.02, 10.562, 5.711], [1.196, 7.807, 9.564], [1.597, 8.268, 3.493]], "O": [[0.769, 7.873, 6.731], [7.442, 8.57, 6.842], [0.945, 7.77, 11.426], [0.333, 9.402, 4.664], [10.482, 11.551, 4.746], [0.188, 9.49, 9.194], [8.696, 1.966, 9.395], [2.544, 1.747, 2.63], [5.266, 6.222, 8.922], [10.3, 1.57, 11.455], [7.119, 11.433, 1.651], [8.506, 5.722, 2.76], [11.051, 5.342, 3.223], [3.115, 5.018, 7.623], [4.195, 6.945, 6.22], [4.882, 10.86, 8.793], [0.104, 5.235, 5.827], [9.825, 4.062, 1.219], [6.0, 8.772, 4.632], [7.91, 0.15, 4.119], [1.753, 2.314, 11.109], [10.215, 11.359, 9.408], [1.66, 6.523, 4.088], [2.946, 7.958, 8.685], [7.177, 4.116, 9.135], [1.539, 3.902, 3.951], [5.712, 10.33, 11.261], [4.427, 9.602, 6.628], [11.584, 6.312, 8.722], [10.617, 10.028, 6.955], [7.373, 6.639, 4.947], [10.202, 6.663, 1.037], [5.759, 1.549, 4.651], [9.617, 10.712, 2.381], [6.022, 4.781, 6.857], [8.327, 11.392, 10.966], [3.997, 3.737, 4.525], [7.947, 2.267, 5.789], [10.056, 9.21, 11.535], [8.797, 1.701, 2.238], [11.584, 8.812, 2.343], [7.235, 11.462, 6.447], [1.48, 10.331, 7.061], [8.919, 8.717, 8.988], [2.517, 4.457, 1.504], [4.688, 3.083, 2.242], [0.816, 11.296, 2.643], [3.505, 0.442, 10.633], [6.659, 4.286, 3.947], [11.583, 2.174, 2.358], [1.403, 0.312, 9.24], [7.744, 6.418, 8.339], [6.068, 1.008, 10.79], [1.067, 1.276, 4.719], [2.914, 4.676, 10.175], [3.268, 8.9, 4.05], [0.44, 4.804, 11.252], [11.387, 0.959, 7.132], [8.974, 4.618, 5.099], [0.89, 3.82, 8.621], [8.713, 9.015, 4.628], [10.488, 2.554, 5.355], [3.036, 2.415, 8.792], [9.302, 3.683, 7.486], [9.71, 7.177, 6.85], [9.75, 4.365, 9.863]], "Si": [[0.365, 9.377, 6.277], [8.496, 7.701, 7.788], [8.407, 0.165, 2.588], [7.136, 0.982, 5.287], [0.733, 5.27, 4.225], [9.367, 0.87, 10.347], [6.855, 11.445, 0.073], [2.524, 3.966, 8.758], [11.285, 1.168, 5.524], [6.515, 5.34, 8.244], [7.439, 8.238, 5.117], [9.947, 5.452, 2.069], [4.965, 11.468, 10.278], [9.18, 3.278, 5.931], [1.106, 1.232, 3.082], [2.391, 1.384, 9.934], [7.865, 5.317, 4.175], [8.674, 3.533, 8.966]]}}, "structure_relaxed_by_dft": {"cubic_cell_side_angstrom": 11.56, "positions_angstrom": {"Ge": [[5.464, 3.023, 3.763], [11.045, 10.301, 3.293], [0.181, 11.14, 8.142], [2.966, 3.416, 2.916], [1.996, 4.045, 11.528], [11.293, 6.47, 6.896], [11.131, 8.052, 0.778], [3.877, 6.686, 7.932], [11.353, 4.749, 9.631], [4.369, 8.545, 5.203], [10.126, 9.518, 9.834], [10.121, 2.369, 1.417]], "Mg": [[4.334, 4.951, 5.874], [6.09, 10.196, 7.344], [3.225, 9.901, 7.987], [9.009, 10.527, 5.711], [1.217, 7.783, 9.541], [1.592, 8.234, 3.476]], "O": [[0.804, 7.842, 6.72], [7.431, 8.56, 6.797], [0.95, 7.743, 11.399], [0.346, 9.365, 4.655], [10.451, 11.509, 4.722], [0.197, 9.458, 9.174], [8.653, 1.948, 9.345], [2.541, 1.729, 2.582], [5.263, 6.219, 8.881], [10.26, 1.561, 11.407], [7.065, 11.359, 1.667], [8.471, 5.729, 2.754], [11.023, 5.339, 3.201], [3.093, 5.012, 7.587], [4.182, 6.928, 6.169], [4.862, 10.852, 8.758], [0.11, 5.195, 5.809], [9.771, 4.039, 1.228], [6.002, 8.768, 4.57], [7.884, 0.14, 4.126], [1.753, 2.338, 11.116], [10.151, 11.308, 9.365], [1.678, 6.491, 4.096], [2.95, 7.955, 8.653], [7.139, 4.09, 9.087], [1.525, 3.863, 3.93], [5.675, 10.271, 11.209], [4.454, 9.553, 6.604], [11.548, 6.298, 8.705], [10.592, 9.986, 6.937], [7.34, 6.626, 4.943], [10.146, 6.634, 1.007], [5.742, 1.537, 4.669], [9.581, 10.678, 2.36], [5.974, 4.753, 6.812], [8.277, 11.349, 10.938], [3.981, 3.702, 4.502], [7.946, 2.265, 5.778], [10.012, 9.184, 11.507], [8.735, 1.685, 2.219], [11.524, 8.752, 2.354], [7.246, 11.425, 6.465], [1.492, 10.313, 7.052], [8.876, 8.681, 8.957], [2.543, 4.484, 1.518], [4.697, 3.045, 2.22], [0.817, 11.23, 2.617], [3.452, 0.413, 10.61], [6.638, 4.27, 3.93], [11.527, 2.14, 2.367], [1.314, 0.381, 9.25], [7.73, 6.376, 8.261], [6.017, 1.007, 10.793], [1.092, 1.243, 4.698], [2.887, 4.71, 10.135], [3.254, 8.904, 4.016], [0.426, 4.807, 11.246], [11.325, 0.958, 7.101], [8.955, 4.62, 5.082], [0.871, 3.8, 8.605], [8.72, 8.994, 4.592], [10.48, 2.562, 5.308], [3.031, 2.418, 8.793], [9.306, 3.684, 7.466], [9.703, 7.172, 6.809], [9.695, 4.348, 9.857]], "Si": [[0.388, 9.344, 6.266], [8.475, 7.674, 7.74], [8.36, 0.146, 2.588], [7.124, 0.978, 5.299], [0.737, 5.239, 4.211], [9.317, 0.858, 10.308], [6.806, 11.383, 0.088], [2.506, 3.964, 8.728], [11.263, 1.167, 5.494], [6.487, 5.313, 8.194], [7.432, 8.227, 5.073], [9.905, 5.436, 2.056], [4.923, 11.429, 10.258], [9.18, 3.28, 5.908], [1.115, 1.202, 3.056], [2.357, 1.397, 9.932], [7.834, 5.31, 4.165], [8.64, 3.52, 8.932]]}}, "run_times": ["melt and quench on the learned potential PET-MAD-S 1.6 (with VASP's single points, to correct its pressure), 6 runs (99 to 102 atoms): 3,163 to 7,877 s each on 4 vCPUs (AMD EPYC, Intel Xeon).", "r²SCAN+rVV10 relaxation in VASP, 6 runs (99 to 102 atoms): 500 to 1,490 s each on 16 vCPUs (AMD EPYC, Intel Xeon).", "r²SCAN response to a field in VASP, 4 runs (99 to 102 atoms): 1,057 to 1,575 s each on 16 vCPUs (AMD EPYC, Intel Xeon).", "r²SCAN response to a field in VASP (again, by damped steps, as the Born charges had missed their sum rule), 3 runs (102 atoms): 1,333 to 1,842 s each on 16 vCPUs (AMD EPYC).", "r²SCAN+rVV10 force constants in VASP, 4 runs (99 to 102 atoms): 753 to 1,124 s each on 16 vCPUs (AMD EPYC, Intel Xeon).", "r²SCAN+rVV10 elastic constants in VASP, 6 runs (99 to 102 atoms): 1,227 to 3,264 s each on 16 vCPUs (AMD EPYC, Intel Xeon).", "HSE06 levels in VASP, 4 runs (99 to 102 atoms): 122 to 194 s each on 16 vCPUs (AMD EPYC, Intel Xeon).", "r²SCAN optical spectrum in VASP, 4 runs (99 to 102 atoms): 383 to 759 s each on 16 vCPUs (AMD EPYC)."]}